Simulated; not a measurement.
{"formula": "K2TlPdF6", "space_group": "C2/m", "property": "band gap", "method": {"name": "HSE06, without phonons or spin–orbit coupling", "program": "dft", "known_error": "In our one test on a magnet of a 4d or 5d metal HSE06's gap was about 2 eV wider than the measured one, and in 44 magnetic insulators of 3d metals it missed by 0.7 eV on average."}, "notes": ["Whether the gap is direct is judged in the zone of the magnetic cell, which is twice as large as the crystal's primitive cell and folds its bands.", "Spin–orbit coupling, which is left out, may narrow this gap.", "In our tests on 202 insulators with thallium, it took 0.15 eV off the gap in the median, and up to 1.0.", "The remaining notes are on the crystal's structure and ground state.", "r²SCAN can choose the wrong magnetic order, or give one to a crystal that really has none."], "values": {"band_gap_eV": 2.07, "gap_type": "indirect", "least_direct_gap_eV": 2.27, "band_gap_with_spin_orbit_eV": null, "sizes_of_the_largest_moments_within_atomic_spheres_μB": {"Pd": 0.61, "F": 0.11}}, "structure": {"cell": {"a": 10.561, "b": 5.944, "c": 6.522, "beta": 120.3}, "sites": [["K", "4i", 0.2364, 0, 0.7317], ["Tl", "2a", 0, 0, 0], ["Pd", "2d", 0, 0.5, 0.5], ["F", "4i", 0.2852, 0, 0.1727], ["F", "8j", 0.0683, 0.2674, 0.3628]], "relaxed_in": "r²SCAN", "starting_structure": "a calculated one from the Alexandria database"}, "ground_state": {"method": "r²SCAN", "program": "dft", "energy_above_hull_meV_per_atom": 73, "band_gap_eV": 0.76, "band_gap_with_spin_orbit_eV": 0.75, "magnetic_order": "antiferromagnetic"}, "notes_on_the_results": {"notes": ["HSE06 with spin–orbit coupling isn't set up here for magnets. The change that the coupling makes in r²SCAN would leave a gap of 2.06 eV, but what it does to this partly filled shell there needn't hold in HSE06."]}, "run_times": {"this_property": ["HSE06 single point with band energies (20 atoms, 24 k-points, bands at 4 k-points, spin-polarised): 57 s on 16 vCPUs (Intel Xeon)."]}}